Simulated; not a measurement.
{"formula": "Ba2HfSe2S2", "space_group": "I4/mmm", "property": "band gap under pressure", "method": {"name": "r²SCAN+rVV10, from cells of slightly less and more volume with the shape and atoms relaxed, at 0 K", "program": "dft", "known_error": "In our tests of r²SCAN on nine mostly stiff crystals without moments, the gap's dE/d ln V was on average 1.0 eV from the measured one and its dE/dP 7 meV per GPa, though a soft crystal's error per GPa can be many times that."}, "notes": ["The slopes leave out spin–orbit coupling, which can change them.", "The remaining notes are on the crystal's structure and ground state.", "With spin–orbit coupling a gap in r²SCAN+rVV10 is usually too narrow, so it needn't be nearer the real one than the gap without."], "caution": "The crystal's structure or ground state is in some doubt; see the notes after the results.", "structure": {"cell": {"a": 4.939, "c": 16.352}, "sites": [["Ba", "4e", 0, 0, 0.3611], ["Hf", "2a", 0, 0, 0], ["Se", "4e", 0, 0, 0.1644], ["S", "4c", 0, 0.5, 0]], "relaxed_in": "r²SCAN+rVV10", "starting_structure": "a calculated one from the Alexandria database"}, "values": {"gap_slope_with_pressure_meV_per_GPa": -48.1, "gap_slope_with_log_volume_eV": 2.87, "least_direct_gap_slope_with_log_volume_eV": 2.87, "hydrostatic_bulk_modulus_GPa": 59.7}, "ground_state": {"method": "r²SCAN+rVV10", "program": "dft", "energy_above_hull_meV_per_atom": 0, "band_gap_eV": 0.96, "band_gap_with_spin_orbit_eV": 0.85, "magnetic_order": "none"}, "notes_on_the_results": {"notes": ["With 2% less and more volume (steps of 0.02 in ln V), and the shape and atoms relaxed, the pressure changes by +1.25 and −1.14 GPa, which is a bulk modulus of 59.7 GPa. Each 1% of volume changes a by 0.30% and c by 0.40%.", "The r²SCAN+rVV10 gap changes by −61 meV when squeezed and by +54 meV when stretched, so dE/d ln V is 2.87 eV and dE/dP is −48.1 meV per GPa.", "The gap stays direct, so the least direct gap has nearly the same slope.", "The remaining notes are on the crystal's structure and ground state.", "At its size, the gap in r²SCAN+rVV10 is typically 20 to 40% too narrow, by our tests, and can be under half the real one."]}, "run_times": {"this_property": ["r²SCAN+rVV10 relaxation in a fixed cell, 5 runs (7 atoms, 243 k-points): from 7 s (2 steps) to 14 s (4 steps) on 16 vCPUs (AMD EPYC), summing to 49 s.", "r²SCAN+rVV10 single point with band energies, 3 runs (7 atoms, bands at 29 k-points): from 11 s (75 k-points) to 13 s (147 k-points) on 4 vCPUs (AMD EPYC), summing to 36 s.", "Together these used 15 vCPU-minutes."]}}